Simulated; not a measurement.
{"formula": "Ba2Pd3As", "space_group": "Pmm2", "property": "optical response and colour of a metal", "method": {"name": "r²SCAN", "program": "dft", "known_error": "In our tests on 21 metals, its reflectance near 633 nm missed the measured one by 4 percentage points in the median, but by 19 to 28 in copper, TiN and AuAl₂, and in an earlier test by 38 in VN."}, "notes": ["The spectrum is that of independent particles, without local fields or spin–orbit coupling. The free electrons' damping isn't calculated, but taken as 0.1 eV. The transitions between bands are smeared by 0.1 eV, and their lifetimes, which would smooth peaks and dips, are left out.", "A reflectance is a flat surface's at normal incidence, and the colour is that of its mirror reflection in daylight. They and ε are means over polarisations. The film is free-standing and has that mean ε, and the sunlight is AM1.5G. The sphere is far smaller than the wavelength, and a value for a range is a mean over photon energy.", "The lowest plasmon is taken as the first energy at which ε₁ rises through zero with an ε₂ under 2, or under 5 if that zero is sharp. The strongest peak of energy loss can lie far higher. Over 8 eV ε₁ often grazes zero, so the plasmon can be many eV wide, and another zero could have counted. Its energy hasn't been tested against measurement."], "structure": {"cell": {"a": 4.347, "b": 4.62, "c": 7.828}, "sites": [["Ba", "1a", 0, 0, 0], ["Ba", "1c", 0.5, 0, 0.4907], ["Pd", "1b", 0, 0.5, 0.3347], ["Pd", "1b", 0, 0.5, 0.672], ["Pd", "1d", 0.5, 0.5, 0.134], ["As", "1d", 0.5, 0.5, 0.8188]], "relaxed_in": "r²SCAN", "starting_structure": "a calculated one from the Alexandria database"}, "values": {"unscreened_plasma_energy_of_free_electrons_eV": 2.96, "least_unscreened_plasma_energy_over_polarisations_eV": 1.22, "polarisation_of_plasmon_and_onset": "along a", "lowest_plasmon_eV": 9.35, "interband_onset_eV": null, "reflectance_percent": {"450 nm": 43, "550 nm": 45, "633 nm": 45, "650 nm": 44}, "permittivity_at_633_nm": {"ε1": 4.1, "ε2": 11}, "interband_ε2": {"0.5 eV": 34, "0.75 eV": 19, "1 eV": 23, "1.25 eV": 15, "1.5 eV": 11, "2 eV": 11, "3 eV": 9.0, "5 eV": 4.4}, "colour_CIELAB": {"L*": 73, "a*": 0, "b*": 1, "C*": 1}, "sunlight_absorbed_by_an_opaque_piece_percent": 53, "daylight_through_a_10_nm_film_percent": 38, "width_of_hyperbolic_range_eV": 0.0, "absorption_of_a_small_sphere_in_water_um2_per_um3": {"400 to 700 nm": 20, "700 to 1350 nm": 6.4}, "mean_interband_ε2_from_800_to_2500_nm": 19}, "ground_state": {"method": "r²SCAN", "program": "dft", "energy_above_hull_meV_per_atom": 96, "magnetic_order": "none"}, "notes_on_the_results": {"notes": ["The free electrons' plasma energy is 2.96 eV (3.6 along a, 1.2 along b and 3.4 along c). The plasmon is given for light polarised along a, where the crystal conducts best. That polarisation's ε₁ first rises through zero at 1.75 eV, but with an ε₂ of 11 that is too damped to count as a plasmon. The lowest zero that is sharp, or has little loss, is the plasmon at 9.35 eV.", "Up to 8 eV, the mean ε₂ of the transitions between bands has a local peak of 35 at 0.5 eV. For light polarised along a, the ε₂ of the transitions between bands is already over 1 at 0.3 eV, the lowest energy that is looked at, so no onset is given. A clear window, in which it stays under 1 just above the plasmon, is looked for only where the plasmon lies under 5 eV.", "At 633 nm, by axis, ε is −0.26 + 13i along a, 14 + 6.9i along b and −1.8 + 14i along c. Depending on the polarisation, it reflects 47% along a, 37% along b and 50% along c, a contrast of 13 points.", "The absorption of a small sphere of it in water has no strong, clear peak between 0.5 and 5 eV, but rises to 79 μm² per μm³ by 5 eV. The sphere's plasmon needs ε₁ near −3.5 and a small ε₂.", "From 0.33 eV to 4.39 eV, ε₁ is negative for one polarisation and positive for another, and that is the widest of several such stretches. But to count as hyperbolic it has to be larger in size than ε₂ in both, and no such range is 0.05 eV wide. Within that stretch it comes nearest at 1.28 eV, where ε is −14 + 17i along a, 11 + 4.5i along b and −6.3 + 22i along c."]}, "run_times": {"this_property": ["r²SCAN single point with independent-particle optics (6 atoms, 392 k-points, 196-point k-mesh for the optics, 114 bands, k·p interpolation between the k-points): 1.7 min on 4 vCPUs (AMD EPYC)."]}}